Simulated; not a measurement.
{"formula": "AuSn2Te", "space_group": "R3m", "property": "relaxed structure and formation energy", "method": {"name": "r²SCAN+rVV10", "program": "dft"}, "notes": ["A learned potential took the relaxation's first steps, and DFT finished it. No distortion of lower symmetry was looked for, except any that an order of spins or orbitals brings, so the crystal may be unstable against one.", "The values with spin–orbit coupling rest on a further run, with no atom moved. All the others leave it out.", "The hull is built from a list of measured and predicted phases of these elements, in the same method. Most of those were relaxed by a learned potential and then loosely by DFT, which in a few left the potential's cell as it was.", "In our tests the cohesive energies of 22 transition metals missed by 0.4 eV per atom on average, and a compound carries its elements' errors in proportion.", "The states at the Fermi level are averaged over about 0.1 eV.", "A label such as Sn1 counts that element's sites, in the structure's order.", "The formation energy is relative to fcc Au, grey Sn and trigonal Te.", "Our list of phases has no other structure of this formula, so none was compared."], "values": {"formation_energy_eV_per_atom": -0.103, "energy_above_hull_meV_per_atom": 107, "cohesive_energy_eV_per_atom": 3.42, "band_gap_eV": 0.0, "states_at_fermi_level_per_eV_per_atom": 0.38, "unenhanced_sommerfeld_coefficient_mJ_per_K2_per_mol_of_atoms": 0.9, "density_g_per_cm3": 8.88, "volume_Å3_per_atom": 26.26, "magnetic_order": "none", "formation_energy_with_spin_orbit_eV_per_atom": -0.099, "band_gap_with_spin_orbit_eV": 0.0, "states_at_fermi_level_with_spin_orbit_per_eV_per_atom": 0.39, "dimensions_of_bonding": 3, "is_polar": true, "nearest_neighbours_Å": {"Au–Sn": 2.83, "Sn–Te": 3.11}, "neighbours": {"Au": "6 Sn at 2.83 Å [octahedron]", "Sn1": "3 Au at 2.83 Å and 3 Te at 3.20 Å", "Sn2": "3 Au at 2.83 Å and 3 Te at 3.11 Å", "Te": "6 Sn (3 at 3.11 and 3 at 3.20 Å) [TeSn₆ trigonal prism]"}, "shortest_distances_of_other_pairs_Å": {"Sn–Sn": 3.98}, "lowest_mixture_of_other_formulas": [{"formula": "AuSn", "space_group": "P6_3/mmc", "share_of_atoms": 0.5, "formation_energy_eV_per_atom": -0.135, "structure_is_from": "the Materials Project"}, {"formula": "SnTe", "space_group": "Fm-3m", "share_of_atoms": 0.5, "formation_energy_eV_per_atom": -0.283, "structure_is_from": "the Materials Project"}], "energy_above_that_mixture_meV_per_atom": 107}, "structure": {"cell": {"a": 4.022, "c": 22.499}, "sites": [["Au", "3a", 0, 0, 0], ["Sn", "3a", 0, 0, 0.4055], ["Sn", "3a", 0, 0, 0.595], ["Te", "3a", 0, 0, 0.17]], "relaxed_in": "r²SCAN+rVV10", "before_relaxation": {"source": "a calculated one from the Alexandria database", "space_group": "R3m", "cell": {"a": 4.093, "c": 22.73}, "sites": [["Au", "3a", 0, 0, 0], ["Sn", "3a", 0, 0, 0.4065], ["Sn", "3a", 0, 0, 0.5945], ["Te", "3a", 0, 0, 0.1685]]}}, "notes_on_the_results": {"notes": ["Through its 3 Te, each Sn shares a face with 1 Sn, and corners with 12 Sn (Sn–Te–Sn 78 to 137°). That count leaves out Au.", "No moments survive from a start with parallel spins."], "on_the_method": {"known_error": "On compounds with a large volume per atom in our tests, it missed measured formation enthalpies by 0.06 eV per atom and volumes by 1.7% on average. Its competing phases and elements may have used any of our builds. Put on one zero, their energies agreed within 0.13 meV per atom in nine of ten, but about one magnetic run in fifty ended in another state."}}, "run_times": {"relaxation_and_ground_state": ["The learned potential PET-MAD, first guess at the structure, which DFT may not use (4 atoms): 13 s on 4 vCPUs (AMD EPYC).", "r²SCAN+rVV10 single point, 3 runs (4 atoms): from 8 s (392 k-points, light settings) to 12 s (392 k-points, spin-polarised, light settings) on 4 vCPUs (Intel Xeon), summing to 31 s.", "r²SCAN+rVV10 relaxation (4 atoms, 392 k-points, 6 steps): 16 s on 4 vCPUs (Intel Xeon).", "r²SCAN+rVV10 relaxation (4 atoms, 2,646 k-points, 6 steps): 21 s on 16 vCPUs (Intel Xeon).", "r²SCAN+rVV10 single point with band energies (4 atoms, 500 k-points, bands at 213 k-points): 21 s on 4 vCPUs (Intel Xeon).", "r²SCAN+rVV10 single point with density of states (4 atoms, 1,372 k-points): 33 s on 4 vCPUs (Intel Xeon).", "r²SCAN+rVV10+SOC single point with density of states (4 atoms, 1,372 k-points): 36 s on 16 vCPUs (Intel Xeon).", "Together these used 23 vCPU-minutes."]}}